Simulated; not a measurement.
{"material": "amorphous Lu₀.₈Al₀.₂O₁.₅ on GaN", "family": "amorphous insulators on GaN and silicon carbide", "design": {"channel": "GaN", "host": "Lu", "guest": "Al", "share": 0.2, "nitrogen": 0}, "what": "one periodic stack of amorphous Lu₀.₈Al₀.₂O₁.₅ and GaN(0001), with two interfaces", "formula": "Al9Ga120Lu35H18N120O75", "method": "Quenched from the melt with the learned potential PET-MAD, and partly relaxed in r²SCAN with the channel's inner planes held. The barriers use this stack's line-up, HSE06 edges for the channel, and dielectric-dependent PBE0 edges for the vibrating glass. The channel is two mirrored halves, whose backs are capped with hydrogen and face each other across a gap.", "check_against_measurements": {"summary": "Barriers for holes were compared with 18 photoemission values from three groups, mostly of simple oxides on GaN. A change of insulator within one group's values was 0.63 eV off, against 1.03 eV for predicting no change, but among the metal oxides alone it was hardly better than predicting no change. Barriers for electrons failed the same check (1.6 eV off, no better than no change), and oxynitrides, the interface's own dipole and the other properties are unchecked.", "properties": {"barrier for holes": {"bar": "missed, with an error in a change of 0.63 eV, where 0.5 was allowed and predicting no change gives 1.03", "least_change_taken_as_resolved": "0.65 eV"}}, "failed": {"barrier for electrons": "an error in a change of 1.63 eV, against a bar of 0.50 and 1.60 for predicting no change"}}, "known_limit": "Against 12 measured cases on GaN and SiC, ten of this method's conduction edges were within about 0.8 eV, as often high as low. MgO's was about 3 eV too low, and that of an oxide of Al and Ti 1.5 eV too high. So a change in the barrier for electrons between insulators was no better than predicting none.", "caveats": ["By our own rule, a cell is partly crystallised if its cations' strongest Bragg peak is over half a perfect crystal's. Glassy ones have 0.15 to 0.4 of it, and some lie between.", "The hybrid's gaps of these glasses can miss those of real films by about 2 eV either way. Silica's is 9.9 eV against a measured 8.9 (Afanas'ev and Stesmans, 2000), and MgO's barriers on GaN are 2.3 eV for holes and 0.1 for electrons, against a measured 1.2 and 2.8 (Supardan and colleagues, 2019)."], "quench_ps": 13.8, "partly_crystallised": false, "strongest_bragg_peak_of_the_cations": 0.241, "barriers_ev": {"electrons": 1.437, "holes": 1.14}, "r2scan_gap_at_one_k_point_ev": 2.086, "largest_force_left_ev_angstrom": 0.035, "structure_from_learned_potential": {"lattice_angstrom": [[9.567, 5.524, 0.0], [-9.567, 5.524, 0.0], [0.0, 0.0, 45.538]], "sites_fractional": [["Ga", 0.0013, 0.5074, 0.6146], ["Ga", 0.1676, 0.8391, 0.6115], ["Ga", 0.9998, 0.0019, 0.615], ["Ga", 0.1662, 0.3387, 0.6169], ["Ga", 0.3332, 0.6711, 0.6147], ["Ga", 0.3319, 0.1701, 0.6141], ["Ga", 0.4963, 0.5018, 0.6174], ["Ga", 0.6684, 0.8387, 0.6152], ["Ga", 0.5, 0.0075, 0.6136], ["Ga", 0.6648, 0.3365, 0.6152], ["Ga", 0.8331, 0.6713, 0.6163], ["Ga", 0.8328, 0.1695, 0.6175], ["N", 0.1671, 0.6705, 0.6006], ["N", 0.3346, 0.0072, 0.5998], ["N", 0.1656, 0.1716, 0.602], ["N", 0.3328, 0.5036, 0.6019], ["N", 0.501, 0.8386, 0.6016], ["N", 0.4981, 0.337, 0.602], ["N", 0.664, 0.6683, 0.6026], ["N", 0.835, 0.0055, 0.6022], ["N", 0.6701, 0.1718, 0.6015], ["N", 0.8325, 0.5039, 0.602], ["N", 0.9967, 0.8358, 0.6004], ["N", 0.9987, 0.3372, 0.6028], ["Ga", 0.1668, 0.6665, 0.5581], ["Ga", 0.334, 0.0014, 0.5577], ["Ga", 0.1664, 0.1675, 0.559], ["Ga", 0.3335, 0.5, 0.5592], ["Ga", 0.5002, 0.8337, 0.5588], ["Ga", 0.5, 0.3342, 0.559], ["Ga", 0.6661, 0.6664, 0.5595], ["Ga", 0.8336, 0.0011, 0.5591], ["Ga", 0.668, 0.1676, 0.5589], ["Ga", 0.8332, 0.5007, 0.559], ["Ga", 0.9985, 0.8333, 0.5582], ["Ga", 0.9997, 0.3333, 0.5595], ["N", 0.0, 0.5, 0.545], ["N", 0.1667, 0.8333, 0.545], ["N", 0.0, 0.0, 0.545], ["N", 0.1667, 0.3333, 0.545], ["N", 0.3333, 0.6667, 0.545], ["N", 0.3333, 0.1667, 0.545], ["N", 0.5, 0.5, 0.545], ["N", 0.6667, 0.8333, 0.545], ["N", 0.5, 0.0, 0.545], ["N", 0.6667, 0.3333, 0.545], ["N", 0.8333, 0.6667, 0.545], ["N", 0.8333, 0.1667, 0.545], ["Ga", 0.0, 0.5, 0.5021], ["Ga", 0.1667, 0.8333, 0.5021], ["Ga", 0.0, 0.0, 0.5021], ["Ga", 0.1667, 0.3333, 0.5021], ["Ga", 0.3333, 0.6667, 0.5021], ["Ga", 0.3333, 0.1667, 0.5021], ["Ga", 0.5, 0.5, 0.5021], ["Ga", 0.6667, 0.8333, 0.5021], ["Ga", 0.5, 0.0, 0.5021], ["Ga", 0.6667, 0.3333, 0.5021], ["Ga", 0.8333, 0.6667, 0.5021], ["Ga", 0.8333, 0.1667, 0.5021], ["N", 0.1667, 0.6667, 0.488], ["N", 0.3333, 1.0, 0.488], ["N", 0.1667, 0.1667, 0.488], ["N", 0.3333, 0.5, 0.488], ["N", 0.5, 0.8333, 0.488], ["N", 0.5, 0.3333, 0.488], ["N", 0.6667, 0.6667, 0.488], ["N", 0.8333, 1.0, 0.488], ["N", 0.6667, 0.1667, 0.488], ["N", 0.8333, 0.5, 0.488], ["N", 0.0, 0.8333, 0.488], ["N", 1.0, 0.3333, 0.488], ["Ga", 0.1667, 0.6667, 0.445], ["Ga", 0.3333, 1.0, 0.445], ["Ga", 0.1667, 0.1667, 0.445], ["Ga", 0.3333, 0.5, 0.445], ["Ga", 0.5, 0.8333, 0.445], ["Ga", 0.5, 0.3333, 0.445], ["Ga", 0.6667, 0.6667, 0.445], ["Ga", 0.8333, 1.0, 0.445], ["Ga", 0.6667, 0.1667, 0.445], ["Ga", 0.8333, 0.5, 0.445], ["Ga", 0.0, 0.8333, 0.445], ["Ga", 1.0, 0.3333, 0.445], ["N", 0.0, 0.5, 0.431], ["N", 0.1667, 0.8333, 0.431], ["N", 0.0, 0.0, 0.431], ["N", 0.1667, 0.3333, 0.431], ["N", 0.3333, 0.6667, 0.431], ["N", 0.3333, 0.1667, 0.431], ["N", 0.5, 0.5, 0.431], ["N", 0.6667, 0.8333, 0.431], ["N", 0.5, 0.0, 0.431], ["N", 0.6667, 0.3333, 0.431], ["N", 0.8333, 0.6667, 0.431], ["N", 0.8333, 0.1667, 0.431], ["Ga", 0.0, 0.5, 0.388], ["Ga", 0.1667, 0.8333, 0.388], ["Ga", 0.0, 0.0, 0.388], ["Ga", 0.1667, 0.3333, 0.388], ["Ga", 0.3333, 0.6667, 0.388], ["Ga", 0.3333, 0.1667, 0.388], ["Ga", 0.5, 0.5, 0.388], ["Ga", 0.6667, 0.8333, 0.388], ["Ga", 0.5, 0.0, 0.388], ["Ga", 0.6667, 0.3333, 0.388], ["Ga", 0.8333, 0.6667, 0.388], ["Ga", 0.8333, 0.1667, 0.388], ["N", 0.1667, 0.6667, 0.3739], ["N", 0.3333, 1.0, 0.3739], ["N", 0.1667, 0.1667, 0.3739], ["N", 0.3333, 0.5, 0.3739], ["N", 0.5, 0.8333, 0.3739], ["N", 0.5, 0.3333, 0.3739], ["N", 0.6667, 0.6667, 0.3739], ["N", 0.8333, 1.0, 0.3739], ["N", 0.6667, 0.1667, 0.3739], ["N", 0.8333, 0.5, 0.3739], ["N", 0.0, 0.8333, 0.3739], ["N", 1.0, 0.3333, 0.3739], ["H", 0.3333, 1.0, 0.3515], ["H", 0.1667, 0.1667, 0.3515], ["H", 0.3333, 0.5, 0.3515], ["H", 0.5, 0.8333, 0.3515], ["H", 0.6667, 0.6667, 0.3515], ["H", 0.6667, 0.1667, 0.3515], ["H", 0.8333, 0.5, 0.3515], ["H", 0.0, 0.8333, 0.3515], ["H", 1.0, 0.3333, 0.3515], ["Ga", 0.0, 0.4993, 0.0072], ["Ga", 0.1673, 0.8383, 0.9972], ["Ga", 0.0019, 0.007, 0.0004], ["Ga", 0.1665, 0.3388, 0.0035], ["Ga", 0.3341, 0.6718, 0.9985], ["Ga", 0.3337, 0.1686, 0.0], ["Ga", 0.501, 0.5017, 0.9984], ["Ga", 0.6674, 0.8361, 0.007], ["Ga", 0.5044, 0.0064, 0.9994], ["Ga", 0.6629, 0.3353, 0.997], ["Ga", 0.836, 0.6655, 0.9997], ["Ga", 0.8303, 0.1754, 0.0013], ["N", 0.1668, 0.6702, 0.0133], ["N", 0.3335, 0.9984, 0.0138], ["N", 0.1662, 0.1705, 0.015], ["N", 0.3387, 0.5079, 0.0138], ["N", 0.5, 0.8357, 0.0142], ["N", 0.5007, 0.3385, 0.0138], ["N", 0.6693, 0.6685, 0.0136], ["N", 0.8329, 0.0058, 0.0142], ["N", 0.6639, 0.1722, 0.0148], ["N", 0.832, 0.4992, 0.0142], ["N", 0.0, 0.8365, 0.0129], ["N", 0.998, 0.3342, 0.0174], ["Ga", 0.1684, 0.6691, 0.0572], ["Ga", 0.3333, 0.9998, 0.0564], ["Ga", 0.1674, 0.1669, 0.0574], ["Ga", 0.3352, 0.5017, 0.0568], ["Ga", 0.4984, 0.834, 0.0576], ["Ga", 0.5002, 0.3337, 0.0564], ["Ga", 0.6666, 0.6649, 0.0575], ["Ga", 0.835, 0.0023, 0.0578], ["Ga", 0.6657, 0.1677, 0.057], ["Ga", 0.831, 0.4987, 0.0575], ["Ga", 0.0008, 0.8338, 0.0563], ["Ga", 0.9997, 0.3324, 0.0592], ["N", 0.0, 0.5, 0.0711], ["N", 0.1667, 0.8333, 0.0711], ["N", 0.0, 0.0, 0.0711], ["N", 0.1667, 0.3333, 0.0711], ["N", 0.3333, 0.6667, 0.0711], ["N", 0.3333, 0.1667, 0.0711], ["N", 0.5, 0.5, 0.0711], ["N", 0.6667, 0.8333, 0.0711], ["N", 0.5, 0.0, 0.0711], ["N", 0.6667, 0.3333, 0.0711], ["N", 0.8333, 0.6667, 0.0711], ["N", 0.8333, 0.1667, 0.0711], ["Ga", 0.0, 0.5, 0.1141], ["Ga", 0.1667, 0.8333, 0.1141], ["Ga", 0.0, 0.0, 0.1141], ["Ga", 0.1667, 0.3333, 0.1141], ["Ga", 0.3333, 0.6667, 0.1141], ["Ga", 0.3333, 0.1667, 0.1141], ["Ga", 0.5, 0.5, 0.1141], ["Ga", 0.6667, 0.8333, 0.1141], ["Ga", 0.5, 0.0, 0.1141], ["Ga", 0.6667, 0.3333, 0.1141], ["Ga", 0.8333, 0.6667, 0.1141], ["Ga", 0.8333, 0.1667, 0.1141], ["N", 0.1667, 0.6667, 0.1281], ["N", 0.3333, 1.0, 0.1281], ["N", 0.1667, 0.1667, 0.1281], ["N", 0.3333, 0.5, 0.1281], ["N", 0.5, 0.8333, 0.1281], ["N", 0.5, 0.3333, 0.1281], ["N", 0.6667, 0.6667, 0.1281], ["N", 0.8333, 1.0, 0.1281], ["N", 0.6667, 0.1667, 0.1281], ["N", 0.8333, 0.5, 0.1281], ["N", 0.0, 0.8333, 0.1281], ["N", 1.0, 0.3333, 0.1281], ["Ga", 0.1667, 0.6667, 0.1711], ["Ga", 0.3333, 1.0, 0.1711], ["Ga", 0.1667, 0.1667, 0.1711], ["Ga", 0.3333, 0.5, 0.1711], ["Ga", 0.5, 0.8333, 0.1711], ["Ga", 0.5, 0.3333, 0.1711], ["Ga", 0.6667, 0.6667, 0.1711], ["Ga", 0.8333, 1.0, 0.1711], ["Ga", 0.6667, 0.1667, 0.1711], ["Ga", 0.8333, 0.5, 0.1711], ["Ga", 0.0, 0.8333, 0.1711], ["Ga", 1.0, 0.3333, 0.1711], ["N", 0.0, 0.5, 0.1852], ["N", 0.1667, 0.8333, 0.1852], ["N", 0.0, 0.0, 0.1852], ["N", 0.1667, 0.3333, 0.1852], ["N", 0.3333, 0.6667, 0.1852], ["N", 0.3333, 0.1667, 0.1852], ["N", 0.5, 0.5, 0.1852], ["N", 0.6667, 0.8333, 0.1852], ["N", 0.5, 0.0, 0.1852], ["N", 0.6667, 0.3333, 0.1852], ["N", 0.8333, 0.6667, 0.1852], ["N", 0.8333, 0.1667, 0.1852], ["Ga", 0.0, 0.5, 0.2281], ["Ga", 0.1667, 0.8333, 0.2281], ["Ga", 0.0, 0.0, 0.2281], ["Ga", 0.1667, 0.3333, 0.2281], ["Ga", 0.3333, 0.6667, 0.2281], ["Ga", 0.3333, 0.1667, 0.2281], ["Ga", 0.5, 0.5, 0.2281], ["Ga", 0.6667, 0.8333, 0.2281], ["Ga", 0.5, 0.0, 0.2281], ["Ga", 0.6667, 0.3333, 0.2281], ["Ga", 0.8333, 0.6667, 0.2281], ["Ga", 0.8333, 0.1667, 0.2281], ["N", 0.1667, 0.6667, 0.2422], ["N", 0.3333, 1.0, 0.2422], ["N", 0.1667, 0.1667, 0.2422], ["N", 0.3333, 0.5, 0.2422], ["N", 0.5, 0.8333, 0.2422], ["N", 0.5, 0.3333, 0.2422], ["N", 0.6667, 0.6667, 0.2422], ["N", 0.8333, 1.0, 0.2422], ["N", 0.6667, 0.1667, 0.2422], ["N", 0.8333, 0.5, 0.2422], ["N", 0.0, 0.8333, 0.2422], ["N", 1.0, 0.3333, 0.2422], ["H", 0.3333, 1.0, 0.2646], ["H", 0.1667, 0.1667, 0.2646], ["H", 0.3333, 0.5, 0.2646], ["H", 0.5, 0.8333, 0.2646], ["H", 0.6667, 0.6667, 0.2646], ["H", 0.6667, 0.1667, 0.2646], ["H", 0.8333, 0.5, 0.2646], ["H", 0.0, 0.8333, 0.2646], ["H", 1.0, 0.3333, 0.2646], ["Al", 0.5593, 0.5467, 0.8758], ["O", 0.1211, 0.6681, 0.7799], ["Lu", 0.6495, 0.585, 0.8036], ["Lu", 0.4686, 0.0427, 0.7983], ["O", 0.6013, 0.5415, 0.7196], ["O", 0.0133, 0.8655, 0.7627], ["Lu", 0.9831, 0.537, 0.7442], ["Lu", 0.7974, 0.4913, 0.8717], ["Lu", 0.2994, 0.8386, 0.7388], ["O", 0.4778, 0.1514, 0.8373], ["O", 0.4648, 0.0825, 0.9081], ["O", 0.0822, 0.2594, 0.8617], ["O", 0.3318, 0.6852, 0.6551], ["O", 0.6657, 0.7273, 0.7665], ["Lu", 0.6621, 0.6702, 0.6808], ["O", 0.9874, 0.0136, 0.9601], ["Lu", 0.0181, 0.4842, 0.8138], ["O", 0.7445, 0.7742, 0.9275], ["O", 0.4154, 0.7575, 0.7576], ["O", 0.3377, 0.6894, 0.9581], ["O", 0.2095, 0.2795, 0.9197], ["O", 0.6789, 0.2773, 0.7113], ["O", 0.1746, 0.3548, 0.657], ["O", 0.1569, 0.8314, 0.9566], ["O", 0.3001, 0.2641, 0.8208], ["O", 0.3164, 0.1586, 0.657], ["Lu", 0.348, 0.6817, 0.8024], ["O", 0.2392, 0.8136, 0.8837], ["Lu", 0.3216, 0.1623, 0.9181], ["O", 0.0089, 0.5273, 0.6562], ["O", 0.0184, 0.0078, 0.6561], ["Lu", 0.0719, 0.1047, 0.8335], ["O", 0.4695, 0.8221, 0.8989], ["Lu", 0.8596, 0.1968, 0.868], ["O", 0.1648, 0.2014, 0.7703], ["Lu", 0.3094, 0.4994, 0.9386], ["Lu", 0.354, 0.8713, 0.9344], ["O", 0.8062, 0.8618, 0.7116], ["Lu", 0.4485, 0.5782, 0.744], ["O", 0.1433, 0.3717, 0.9656], ["Lu", 0.7025, 0.8895, 0.8241], ["O", 0.8995, 0.073, 0.8077], ["O", 0.2044, 0.5564, 0.8353], ["Al", 0.1659, 0.0011, 0.6689], ["O", 0.53, 0.0054, 0.9597], ["Al", 0.2322, 0.3518, 0.8843], ["O", 0.1023, 0.9217, 0.8412], ["O", 0.1603, 0.9291, 0.7037], ["O", 0.2692, 0.4738, 0.7762], ["Al", 0.6513, 0.1395, 0.7338], ["O", 0.6616, 0.0061, 0.8569], ["O", 0.4888, 0.4941, 0.6582], ["Al", 0.8575, 0.8017, 0.8591], ["Al", 0.6767, 0.5945, 0.9385], ["Al", 0.1154, 0.8622, 0.8769], ["O", 0.8316, 0.7726, 0.8201], ["Lu", 0.1778, 0.0553, 0.7424], ["O", 0.4796, 0.4205, 0.7749], ["Lu", 0.0009, 0.1922, 0.9392], ["O", 0.6505, 0.5106, 0.9032], ["O", 0.8313, 0.6449, 0.9596], ["O", 0.8177, 0.0985, 0.9108], ["O", 0.7876, 0.5439, 0.7706], ["O", 0.6564, 0.3248, 0.6553], ["Al", 0.4319, 0.2777, 0.8445], ["Lu", 0.9042, 0.0547, 0.6879], ["Lu", 0.3209, 0.3321, 0.6853], ["O", 0.3116, 0.9956, 0.767], ["O", 0.5064, 0.9915, 0.7162], ["Lu", 0.8081, 0.1826, 0.7897], ["O", 0.347, 0.2734, 0.8764], ["Lu", 0.1814, 0.5242, 0.6828], ["O", 0.8385, 0.1743, 0.659], ["O", 0.5249, 0.7361, 0.7087], ["O", 0.8449, 0.2144, 0.9626], ["Lu", 0.827, 0.7219, 0.7415], ["O", 0.5241, 0.6746, 0.8165], ["O", 0.3834, 0.8637, 0.8261], ["O", 0.6741, 0.7237, 0.8668], ["O", 0.3218, 0.1547, 0.9617], ["O", 0.9954, 0.392, 0.7112], ["O", 0.0984, 0.1626, 0.7104], ["Lu", 0.0211, 0.708, 0.6806], ["O", 0.5901, 0.4527, 0.8458], ["Lu", 0.4614, 0.9832, 0.8674], ["O", 0.1669, 0.4767, 0.9024], ["Lu", 0.2852, 0.6465, 0.876], ["O", 0.6278, 0.2041, 0.7673], ["Lu", 0.0963, 0.3146, 0.7426], ["O", 0.4023, 0.2345, 0.7167], ["O", 0.5129, 0.5282, 0.9574], ["Lu", 0.6446, 0.8825, 0.745], ["Lu", 0.0261, 0.7779, 0.804], ["O", 0.8851, 0.9706, 0.863], ["O", 0.97, 0.3702, 0.7713], ["O", 0.6714, 0.85, 0.656], ["O", 0.8376, 0.6804, 0.6566], ["Al", 0.3049, 0.3423, 0.7879], ["Lu", 0.6005, 0.3775, 0.7436], ["O", 0.6258, 0.9737, 0.7885], ["Lu", 0.4999, 0.8536, 0.6755], ["O", 0.7888, 0.3209, 0.8911], ["Lu", 0.68, 0.1975, 0.9332], ["O", 0.3973, 0.5255, 0.8845], ["O", 0.8438, 0.2978, 0.8284], ["O", 0.1586, 0.672, 0.7121], ["O", 0.1348, 0.9785, 0.9048], ["O", 0.2772, 0.4539, 0.7152], ["O", 0.1672, 0.8622, 0.6508], ["O", 0.7895, 0.104, 0.735], ["O", 0.4921, 0.0168, 0.6536], ["O", 0.6584, 0.3434, 0.9575], ["Lu", 0.8383, 0.3493, 0.6783], ["O", 0.9314, 0.5936, 0.8332], ["Lu", 0.4968, 0.1682, 0.682], ["Lu", 0.6882, 0.8861, 0.8987], ["Lu", 0.9767, 0.8429, 0.9367], ["O", 0.9336, 0.732, 0.8838], ["O", 0.8742, 0.5912, 0.7132]]}, "structure_after_r2scan": {"lattice_angstrom": [[9.567, 5.524, 0.0], [-9.567, 5.524, 0.0], [0.0, 0.0, 45.538]], "sites_fractional": [["Ga", 0.9997, 0.5013, 0.6149], ["Ga", 0.1669, 0.8358, 0.612], ["Ga", 0.9977, 0.9978, 0.6153], ["Ga", 0.1678, 0.3329, 0.6176], ["Ga", 0.3302, 0.6651, 0.6152], ["Ga", 0.3304, 0.165, 0.6152], ["Ga", 0.4964, 0.4993, 0.6161], ["Ga", 0.6671, 0.8332, 0.6159], ["Ga", 0.4996, 0.0007, 0.6139], ["Ga", 0.6609, 0.3301, 0.6159], ["Ga", 0.833, 0.667, 0.6162], ["Ga", 0.8322, 0.1647, 0.6179], ["N", 0.1652, 0.6667, 0.6009], ["N", 0.335, 0.0036, 0.6003], ["N", 0.1651, 0.1662, 0.6021], ["N", 0.3311, 0.4994, 0.6017], ["N", 0.4992, 0.8318, 0.6018], ["N", 0.4959, 0.3318, 0.602], ["N", 0.6652, 0.6657, 0.6022], ["N", 0.8327, 0.0007, 0.6024], ["N", 0.6688, 0.167, 0.6018], ["N", 0.8301, 0.4976, 0.6023], ["N", 0.9964, 0.8326, 0.6005], ["N", 0.9997, 0.3324, 0.6031], ["Ga", 0.1666, 0.6662, 0.5585], ["Ga", 0.3341, 0.0013, 0.5582], ["Ga", 0.1666, 0.1671, 0.5593], ["Ga", 0.3329, 0.4996, 0.5592], ["Ga", 0.5, 0.8328, 0.5591], ["Ga", 0.4995, 0.3332, 0.5592], ["Ga", 0.6665, 0.6665, 0.5594], ["Ga", 0.8332, 0.0005, 0.5594], ["Ga", 0.6679, 0.1672, 0.5592], ["Ga", 0.8328, 0.4998, 0.5594], ["Ga", 0.9986, 0.8331, 0.5584], ["Ga", 0.0001, 0.3326, 0.5599], ["N", 0.0, 0.5, 0.545], ["N", 0.1667, 0.8333, 0.545], ["N", 0.0, 0.0, 0.545], ["N", 0.1667, 0.3333, 0.545], ["N", 0.3333, 0.6667, 0.545], ["N", 0.3333, 0.1667, 0.545], ["N", 0.5, 0.5, 0.545], ["N", 0.6667, 0.8333, 0.545], ["N", 0.5, 0.0, 0.545], ["N", 0.6667, 0.3333, 0.545], ["N", 0.8333, 0.6667, 0.545], ["N", 0.8333, 0.1667, 0.545], ["Ga", 0.0, 0.5, 0.5021], ["Ga", 0.1667, 0.8333, 0.5021], ["Ga", 0.0, 0.0, 0.5021], ["Ga", 0.1667, 0.3333, 0.5021], ["Ga", 0.3333, 0.6667, 0.5021], ["Ga", 0.3333, 0.1667, 0.5021], ["Ga", 0.5, 0.5, 0.5021], ["Ga", 0.6667, 0.8333, 0.5021], ["Ga", 0.5, 0.0, 0.5021], ["Ga", 0.6667, 0.3333, 0.5021], ["Ga", 0.8333, 0.6667, 0.5021], ["Ga", 0.8333, 0.1667, 0.5021], ["N", 0.1667, 0.6667, 0.488], ["N", 0.3333, 1.0, 0.488], ["N", 0.1667, 0.1667, 0.488], ["N", 0.3333, 0.5, 0.488], ["N", 0.5, 0.8333, 0.488], ["N", 0.5, 0.3333, 0.488], ["N", 0.6667, 0.6667, 0.488], ["N", 0.8333, 1.0, 0.488], ["N", 0.6667, 0.1667, 0.488], ["N", 0.8333, 0.5, 0.488], ["N", 0.0, 0.8333, 0.488], ["N", 1.0, 0.3333, 0.488], ["Ga", 0.1667, 0.6667, 0.445], ["Ga", 0.3333, 1.0, 0.445], ["Ga", 0.1667, 0.1667, 0.445], ["Ga", 0.3333, 0.5, 0.445], ["Ga", 0.5, 0.8333, 0.445], ["Ga", 0.5, 0.3333, 0.445], ["Ga", 0.6667, 0.6667, 0.445], ["Ga", 0.8333, 1.0, 0.445], ["Ga", 0.6667, 0.1667, 0.445], ["Ga", 0.8333, 0.5, 0.445], ["Ga", 0.0, 0.8333, 0.445], ["Ga", 1.0, 0.3333, 0.445], ["N", 0.0, 0.5, 0.431], ["N", 0.1667, 0.8333, 0.431], ["N", 0.0, 0.0, 0.431], ["N", 0.1667, 0.3333, 0.431], ["N", 0.3333, 0.6667, 0.431], ["N", 0.3333, 0.1667, 0.431], ["N", 0.5, 0.5, 0.431], ["N", 0.6667, 0.8333, 0.431], ["N", 0.5, 0.0, 0.431], ["N", 0.6667, 0.3333, 0.431], ["N", 0.8333, 0.6667, 0.431], ["N", 0.8333, 0.1667, 0.431], ["Ga", 0.0, 0.5, 0.388], ["Ga", 0.1667, 0.8333, 0.388], ["Ga", 0.0, 0.0, 0.388], ["Ga", 0.1667, 0.3333, 0.388], ["Ga", 0.3333, 0.6667, 0.388], ["Ga", 0.3333, 0.1667, 0.388], ["Ga", 0.5, 0.5, 0.388], ["Ga", 0.6667, 0.8333, 0.388], ["Ga", 0.5, 0.0, 0.388], ["Ga", 0.6667, 0.3333, 0.388], ["Ga", 0.8333, 0.6667, 0.388], ["Ga", 0.8333, 0.1667, 0.388], ["N", 0.1667, 0.6667, 0.3739], ["N", 0.3333, 1.0, 0.3739], ["N", 0.1667, 0.1667, 0.3739], ["N", 0.3333, 0.5, 0.3739], ["N", 0.5, 0.8333, 0.3739], ["N", 0.5, 0.3333, 0.3739], ["N", 0.6667, 0.6667, 0.3739], ["N", 0.8333, 1.0, 0.3739], ["N", 0.6667, 0.1667, 0.3739], ["N", 0.8333, 0.5, 0.3739], ["N", 0.0, 0.8333, 0.3739], ["N", 1.0, 0.3333, 0.3739], ["H", 0.3333, 1.0, 0.3515], ["H", 0.1667, 0.1667, 0.3515], ["H", 0.3333, 0.5, 0.3515], ["H", 0.5, 0.8333, 0.3515], ["H", 0.6667, 0.6667, 0.3515], ["H", 0.6667, 0.1667, 0.3515], ["H", 0.8333, 0.5, 0.3515], ["H", 0.0, 0.8333, 0.3515], ["H", 1.0, 0.3333, 0.3515], ["Ga", 0.0005, 0.4973, 0.0064], ["Ga", 0.1693, 0.8355, 0.9976], ["Ga", 0.0031, 0.003, 0.0003], ["Ga", 0.1677, 0.3359, 0.0031], ["Ga", 0.3347, 0.6674, 0.9988], ["Ga", 0.3355, 0.1666, 0.9997], ["Ga", 0.5033, 0.4995, 0.9983], ["Ga", 0.6681, 0.8344, 0.0063], ["Ga", 0.5052, 0.0036, 0.9994], ["Ga", 0.6646, 0.3319, 0.997], ["Ga", 0.8374, 0.6629, 0.9999], ["Ga", 0.8321, 0.1726, 0.001], ["N", 0.1679, 0.6673, 0.0136], ["N", 0.335, 0.9969, 0.0139], ["N", 0.1675, 0.1676, 0.0149], ["N", 0.3402, 0.5045, 0.0139], ["N", 0.5004, 0.8326, 0.0144], ["N", 0.5027, 0.3364, 0.0138], ["N", 0.6707, 0.6672, 0.0135], ["N", 0.8345, 0.0031, 0.0142], ["N", 0.6658, 0.1693, 0.0148], ["N", 0.8329, 0.4966, 0.0146], ["N", 0.0017, 0.8338, 0.0133], ["N", 0.9999, 0.333, 0.017], ["Ga", 0.1682, 0.6686, 0.057], ["Ga", 0.3336, 0.9997, 0.0563], ["Ga", 0.1675, 0.1666, 0.0571], ["Ga", 0.3354, 0.5013, 0.0566], ["Ga", 0.4986, 0.8338, 0.0574], ["Ga", 0.5005, 0.3335, 0.0562], ["Ga", 0.6667, 0.6648, 0.0572], ["Ga", 0.835, 0.0019, 0.0575], ["Ga", 0.6659, 0.1675, 0.0568], ["Ga", 0.8313, 0.4984, 0.0573], ["Ga", 0.0009, 0.8335, 0.0563], ["Ga", 0.9998, 0.3325, 0.0588], ["N", 0.0, 0.5, 0.0711], ["N", 0.1667, 0.8333, 0.0711], ["N", 0.0, 0.0, 0.0711], ["N", 0.1667, 0.3333, 0.0711], ["N", 0.3333, 0.6667, 0.0711], ["N", 0.3333, 0.1667, 0.0711], ["N", 0.5, 0.5, 0.0711], ["N", 0.6667, 0.8333, 0.0711], ["N", 0.5, 0.0, 0.0711], ["N", 0.6667, 0.3333, 0.0711], ["N", 0.8333, 0.6667, 0.0711], ["N", 0.8333, 0.1667, 0.0711], ["Ga", 0.0, 0.5, 0.1141], ["Ga", 0.1667, 0.8333, 0.1141], ["Ga", 0.0, 0.0, 0.1141], ["Ga", 0.1667, 0.3333, 0.1141], ["Ga", 0.3333, 0.6667, 0.1141], ["Ga", 0.3333, 0.1667, 0.1141], ["Ga", 0.5, 0.5, 0.1141], ["Ga", 0.6667, 0.8333, 0.1141], ["Ga", 0.5, 0.0, 0.1141], ["Ga", 0.6667, 0.3333, 0.1141], ["Ga", 0.8333, 0.6667, 0.1141], ["Ga", 0.8333, 0.1667, 0.1141], ["N", 0.1667, 0.6667, 0.1281], ["N", 0.3333, 1.0, 0.1281], ["N", 0.1667, 0.1667, 0.1281], ["N", 0.3333, 0.5, 0.1281], ["N", 0.5, 0.8333, 0.1281], ["N", 0.5, 0.3333, 0.1281], ["N", 0.6667, 0.6667, 0.1281], ["N", 0.8333, 1.0, 0.1281], ["N", 0.6667, 0.1667, 0.1281], ["N", 0.8333, 0.5, 0.1281], ["N", 0.0, 0.8333, 0.1281], ["N", 1.0, 0.3333, 0.1281], ["Ga", 0.1667, 0.6667, 0.1711], ["Ga", 0.3333, 1.0, 0.1711], ["Ga", 0.1667, 0.1667, 0.1711], ["Ga", 0.3333, 0.5, 0.1711], ["Ga", 0.5, 0.8333, 0.1711], ["Ga", 0.5, 0.3333, 0.1711], ["Ga", 0.6667, 0.6667, 0.1711], ["Ga", 0.8333, 1.0, 0.1711], ["Ga", 0.6667, 0.1667, 0.1711], ["Ga", 0.8333, 0.5, 0.1711], ["Ga", 0.0, 0.8333, 0.1711], ["Ga", 1.0, 0.3333, 0.1711], ["N", 0.0, 0.5, 0.1852], ["N", 0.1667, 0.8333, 0.1852], ["N", 0.0, 0.0, 0.1852], ["N", 0.1667, 0.3333, 0.1852], ["N", 0.3333, 0.6667, 0.1852], ["N", 0.3333, 0.1667, 0.1852], ["N", 0.5, 0.5, 0.1852], ["N", 0.6667, 0.8333, 0.1852], ["N", 0.5, 0.0, 0.1852], ["N", 0.6667, 0.3333, 0.1852], ["N", 0.8333, 0.6667, 0.1852], ["N", 0.8333, 0.1667, 0.1852], ["Ga", 0.0, 0.5, 0.2281], ["Ga", 0.1667, 0.8333, 0.2281], ["Ga", 0.0, 0.0, 0.2281], ["Ga", 0.1667, 0.3333, 0.2281], ["Ga", 0.3333, 0.6667, 0.2281], ["Ga", 0.3333, 0.1667, 0.2281], ["Ga", 0.5, 0.5, 0.2281], ["Ga", 0.6667, 0.8333, 0.2281], ["Ga", 0.5, 0.0, 0.2281], ["Ga", 0.6667, 0.3333, 0.2281], ["Ga", 0.8333, 0.6667, 0.2281], ["Ga", 0.8333, 0.1667, 0.2281], ["N", 0.1667, 0.6667, 0.2422], ["N", 0.3333, 1.0, 0.2422], ["N", 0.1667, 0.1667, 0.2422], ["N", 0.3333, 0.5, 0.2422], ["N", 0.5, 0.8333, 0.2422], ["N", 0.5, 0.3333, 0.2422], ["N", 0.6667, 0.6667, 0.2422], ["N", 0.8333, 1.0, 0.2422], ["N", 0.6667, 0.1667, 0.2422], ["N", 0.8333, 0.5, 0.2422], ["N", 0.0, 0.8333, 0.2422], ["N", 1.0, 0.3333, 0.2422], ["H", 0.3333, 1.0, 0.2646], ["H", 0.1667, 0.1667, 0.2646], ["H", 0.3333, 0.5, 0.2646], ["H", 0.5, 0.8333, 0.2646], ["H", 0.6667, 0.6667, 0.2646], ["H", 0.6667, 0.1667, 0.2646], ["H", 0.8333, 0.5, 0.2646], ["H", 0.0, 0.8333, 0.2646], ["H", 1.0, 0.3333, 0.2646], ["Al", 0.561, 0.5254, 0.8758], ["O", 0.1207, 0.6461, 0.7781], ["Lu", 0.6599, 0.5641, 0.8025], ["Lu", 0.4643, 0.0155, 0.799], ["O", 0.5563, 0.4855, 0.7142], ["O", 0.0152, 0.8513, 0.7646], ["Lu", 0.9706, 0.5096, 0.7436], ["Lu", 0.8049, 0.4764, 0.8708], ["Lu", 0.2854, 0.8004, 0.7426], ["O", 0.4803, 0.1318, 0.8376], ["O", 0.4708, 0.072, 0.9083], ["O", 0.0884, 0.2415, 0.8614], ["O", 0.321, 0.6675, 0.6557], ["O", 0.6658, 0.6962, 0.7643], ["Lu", 0.6634, 0.6551, 0.6814], ["O", 0.9916, 0.0044, 0.96], ["Lu", 0.0254, 0.4664, 0.813], ["O", 0.7513, 0.7628, 0.9277], ["O", 0.4156, 0.7326, 0.7589], ["O", 0.3386, 0.6788, 0.9586], ["O", 0.2136, 0.2688, 0.919], ["O", 0.6687, 0.2499, 0.7114], ["O", 0.187, 0.3428, 0.6576], ["O", 0.1606, 0.8247, 0.9573], ["O", 0.3045, 0.2465, 0.822], ["O", 0.3125, 0.1478, 0.6582], ["Lu", 0.3595, 0.659, 0.8036], ["O", 0.2451, 0.8027, 0.8855], ["Lu", 0.3264, 0.1522, 0.9175], ["O", 0.0049, 0.5117, 0.6563], ["O", 0.0099, 0.0013, 0.6561], ["Lu", 0.0739, 0.0866, 0.8323], ["O", 0.4741, 0.8082, 0.9001], ["Lu", 0.8654, 0.1814, 0.8676], ["O", 0.1651, 0.1798, 0.7719], ["Lu", 0.3143, 0.4918, 0.9377], ["Lu", 0.3567, 0.8595, 0.9343], ["O", 0.8019, 0.84, 0.712], ["Lu", 0.4431, 0.5523, 0.7442], ["O", 0.1482, 0.3635, 0.965], ["Lu", 0.7077, 0.8713, 0.8244], ["O", 0.8984, 0.0574, 0.808], ["O", 0.2095, 0.5338, 0.8356], ["Al", 0.1538, 0.9924, 0.6698], ["O", 0.5317, 0.9973, 0.9602], ["Al", 0.2381, 0.3424, 0.8835], ["O", 0.1184, 0.9124, 0.8413], ["O", 0.1323, 0.9062, 0.7038], ["O", 0.2701, 0.4518, 0.7776], ["Al", 0.6391, 0.1105, 0.7336], ["O", 0.6673, 0.9893, 0.8572], ["O", 0.4943, 0.4944, 0.6562], ["Al", 0.8584, 0.7814, 0.8593], ["Al", 0.6825, 0.5821, 0.9382], ["Al", 0.1219, 0.8505, 0.877], ["O", 0.8401, 0.7529, 0.8204], ["Lu", 0.182, 0.0401, 0.7422], ["O", 0.4806, 0.3977, 0.7752], ["Lu", 0.0049, 0.1823, 0.9385], ["O", 0.6581, 0.4968, 0.9033], ["O", 0.8365, 0.6366, 0.9603], ["O", 0.8203, 0.084, 0.9108], ["O", 0.7855, 0.5193, 0.7683], ["O", 0.6421, 0.305, 0.6559], ["Al", 0.4399, 0.2622, 0.8446], ["Lu", 0.8929, 0.0394, 0.6895], ["Lu", 0.3499, 0.3375, 0.6863], ["O", 0.2989, 0.9617, 0.7699], ["O", 0.4909, 0.9638, 0.7169], ["Lu", 0.8024, 0.1638, 0.7903], ["O", 0.3682, 0.2755, 0.8772], ["Lu", 0.1719, 0.4985, 0.683], ["O", 0.836, 0.1662, 0.6591], ["O", 0.5226, 0.7133, 0.7094], ["O", 0.8492, 0.2056, 0.9623], ["Lu", 0.8416, 0.7144, 0.7416], ["O", 0.5358, 0.6545, 0.816], ["O", 0.3849, 0.8376, 0.8281], ["O", 0.6769, 0.705, 0.8672], ["O", 0.3305, 0.154, 0.9614], ["O", 0.9857, 0.367, 0.7111], ["O", 0.0825, 0.1352, 0.713], ["Lu", 0.0208, 0.6957, 0.6805], ["O", 0.5997, 0.4358, 0.8453], ["Lu", 0.4688, 0.9691, 0.868], ["O", 0.1701, 0.4657, 0.9017], ["Lu", 0.2894, 0.6354, 0.8755], ["O", 0.6185, 0.1761, 0.7674], ["Lu", 0.0939, 0.2917, 0.7431], ["O", 0.3879, 0.198, 0.7181], ["O", 0.5186, 0.5223, 0.9573], ["Lu", 0.6424, 0.8572, 0.7454], ["Lu", 0.0434, 0.7684, 0.8045], ["O", 0.8912, 0.9522, 0.8628], ["O", 0.9659, 0.3468, 0.7711], ["O", 0.6671, 0.835, 0.6568], ["O", 0.8384, 0.6711, 0.6563], ["Al", 0.3073, 0.3208, 0.7888], ["Lu", 0.5952, 0.3548, 0.7425], ["O", 0.6241, 0.9489, 0.7892], ["Lu", 0.4909, 0.8296, 0.6769], ["O", 0.7969, 0.3082, 0.8913], ["Lu", 0.6842, 0.1879, 0.9326], ["O", 0.4037, 0.5171, 0.885], ["O", 0.8461, 0.2837, 0.8286], ["O", 0.1487, 0.6502, 0.7124], ["O", 0.14, 0.9679, 0.9047], ["O", 0.2691, 0.4319, 0.7158], ["O", 0.1636, 0.8576, 0.6512], ["O", 0.7776, 0.0758, 0.7332], ["O", 0.4897, 0.9947, 0.6539], ["O", 0.6661, 0.3357, 0.9577], ["Lu", 0.829, 0.3373, 0.6786], ["O", 0.9455, 0.5807, 0.8331], ["Lu", 0.4854, 0.1384, 0.6824], ["Lu", 0.6922, 0.8706, 0.8984], ["Lu", 0.9807, 0.8332, 0.9362], ["O", 0.9408, 0.7182, 0.8837], ["O", 0.8615, 0.5685, 0.7116]]}, "definitions": "The barrier for holes is the channel's valence edge less the insulator's, and that for electrons is the insulator's conduction edge less the channel's. By our own rule, the glass's valence edge passes over one filled level for every 20 anions, which in oxides usually puts it 0.2 to 0.7 eV under the highest, and with nitrogen can put it further. Its conduction edge passes over up to as many empty levels that are spread over fewer than ten atoms.", "run_times": ["r²SCAN and HSE06 on the channel's crystal (4 atoms): 11 s on 16 vCPUs (Intel Xeon).", "melt, quench and vibrations of the glass with PET-MAD, 6 runs (100 atoms): 1,781 to 4,640 s each on 4 vCPUs (AMD EPYC).", "r²SCAN relaxation of the glass in the DFT code, 6 runs (100 atoms): 194 to 373 s each on 16 vCPUs (Intel Xeon).", "levels of the glass in the DFT code, once with HSE06 and twice with dielectric-dependent PBE0, 6 runs (100 atoms): 398 to 687 s each on 16 vCPUs (AMD EPYC, Intel Xeon).", "melt and quench of the insulator on the channel with PET-MAD, 10 runs (287 atoms): 598 to 5,746 s each on 16 vCPUs (AMD EPYC, Intel Xeon).", "r²SCAN relaxation of the stack in the DFT code, 10 runs (377 atoms): 467 to 1,659 s each on 16 vCPUs (AMD EPYC, Intel Xeon)."]}